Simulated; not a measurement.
{"formula": "YNiGa3Al", "space_group": "Cmcm", "property": "relaxed structure and formation energy", "method": {"name": "r²SCAN", "program": "dft", "known_error": "On alloys and other crystals with few anions or none in our tests, it missed measured formation enthalpies by 0.05 eV per atom and volumes by 1.5% on average. Its competing phases and elements may have used any of our builds. Put on one zero, their energies agreed within 0.13 meV per atom in nine of ten, but about one magnetic run in fifty ended in another state."}, "notes": ["A learned potential took the relaxation's first steps, and DFT finished it. No distortion of lower symmetry was looked for, except any that an order of spins or orbitals brings, so the crystal may be unstable against one.", "The hull is built from a list of measured and predicted phases of these elements, in the same method. Most of those were relaxed by a learned potential and then loosely by DFT, which in a few left the potential's cell as it was.", "In our tests the cohesive energies of 22 transition metals missed by 0.4 eV per atom on average, and a compound carries its elements' errors in proportion.", "The states at the Fermi level are averaged over about 0.1 eV.", "A label such as Ga1 counts that element's sites, in the structure's order.", "Our list of phases has no other structure of this formula, so none was compared."], "values": {"formation_energy_eV_per_atom": -0.563, "energy_above_hull_meV_per_atom": 70, "cohesive_energy_eV_per_atom": 4.04, "band_gap_eV": 0.0, "states_at_fermi_level_per_eV_per_atom": 0.31, "unenhanced_sommerfeld_coefficient_mJ_per_K2_per_mol_of_atoms": 0.74, "density_g_per_cm3": 6.34, "volume_Å3_per_atom": 16.75, "magnetic_order": "none", "dimensions_of_bonding": 3, "is_polar": false, "nearest_neighbours_Å": {"Ni–Al": 2.3, "Ni–Ga": 2.39, "Ga–Al": 2.84, "Y–Al": 2.96}, "neighbours": {"Y": "3 Al (1 at 2.96 and 2 at 3.33 Å), 10 Ga (4 at 3.01, 4 at 3.17 and 2 at 3.24 Å) and 2 Ni at 3.11 Å", "Ni": "1 Al at 2.30 Å, 6 Ga (2 at 2.39 and 4 at 2.47 Å) and 2 Y at 3.11 Å", "Ga1": "4 Al at 2.84 Å, 4 Ga (2 at 2.86 and 2 at 3.27 Å) and 4 Y at 3.17 Å [cuboctahedron]", "Ga2": "3 Ni (1 at 2.39 and 2 at 2.47 Å), 4 Ga (1 at 2.57, 1 at 2.86 and 2 at 2.89 Å), 2 Al at 2.93 Å and 3 Y (2 at 3.01 and 1 at 3.24 Å)", "Al": "1 Ni at 2.30 Å, 8 Ga (4 at 2.84 and 4 at 2.93 Å) and 3 Y (1 at 2.96 and 2 at 3.33 Å) [distorted cuboctahedron]"}, "shortest_distances_of_other_pairs_Å": {"Ni–Ni": 3.91, "Al–Al": 3.99}, "lowest_mixture_of_other_formulas": [{"formula": "Y3NiGa10", "space_group": "Pmmm", "share_of_atoms": 0.467, "formation_energy_eV_per_atom": -0.592, "structure_is_by_analogy": true}, {"formula": "Ni2Al3", "space_group": "P-3m1", "share_of_atoms": 0.25, "formation_energy_eV_per_atom": -0.64, "structure_is_from": "the Materials Project"}, {"formula": "YGa2", "space_group": "P6/mmm", "share_of_atoms": 0.2, "formation_energy_eV_per_atom": -0.773, "structure_is_from": "the Materials Project"}, {"formula": "Ni2Ga2Al", "space_group": "P-3m1", "share_of_atoms": 0.083, "formation_energy_eV_per_atom": -0.506, "structure_is_from": "OQMD"}], "energy_above_that_mixture_meV_per_atom": 70}, "structure": {"cell": {"a": 4.036, "b": 15.255, "c": 6.531}, "sites": [["Y", "4c", 0, 0.3811, 0.25], ["Ni", "4c", 0, 0.726, 0.25], ["Ga", "4a", 0, 0, 0], ["Ga", "8f", 0, 0.1859, 0.053], ["Al", "4c", 0, 0.5751, 0.25]], "relaxed_in": "r²SCAN", "before_relaxation": {"source": "a calculated one from the Open Quantum Materials Database", "space_group": "Cmcm", "cell": {"a": 4.073, "b": 15.384, "c": 6.582}, "sites": [["Y", "4c", 0, 0.3808, 0.25], ["Ni", "4c", 0, 0.7248, 0.25], ["Ga", "4a", 0, 0, 0], ["Ga", "8f", 0, 0.1852, 0.0515], ["Al", "4c", 0, 0.5738, 0.25]]}}, "notes_on_the_results": {"notes": ["The formation energy is relative to hcp Y (ferromagnetic in r²SCAN, unlike the real metal; the moments lower that metal by about 40 meV per Y atom), ferromagnetic fcc Ni, α-Ga and fcc Al.", "No lower state came from starting with parallel or opposed spins."]}, "run_times": {"relaxation_and_ground_state": ["The learned potential PET-OMat, first guess at the structure, which DFT may not use (12 atoms): 9 s on 4 vCPUs (AMD EPYC).", "r²SCAN single point, 8 runs (12 atoms): from 11 s (200 k-points, light settings) to 38 s (162 k-points, spin-polarised, light settings) on 4 vCPUs (AMD EPYC), summing to 2.7 min.", "r²SCAN single point, 5 runs: from 9 s (12 atoms, 480 k-points) to 34 s (24 atoms, 96 k-points, spin-polarised, light settings) on 16 vCPUs (AMD EPYC), summing to 1.8 min.", "r²SCAN relaxation, 2 runs (12 atoms): 11 s (200 k-points, 5 steps) and 22 s (480 k-points, 4 steps) on 16 vCPUs (AMD EPYC).", "r²SCAN single point with band energies (12 atoms, 240 k-points, bands at 217 k-points): 11 s on 16 vCPUs (AMD EPYC).", "Together these used 51 vCPU-minutes."]}}